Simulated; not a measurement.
{"formula": "KMgPO4·6H2O", "space_group": "Pmn2_1", "property": "relaxed structure and formation energy", "method": {"name": "r²SCAN+rVV10", "program": "dft", "known_error": "On layered crystals in our tests, it missed measured formation enthalpies by 0.08 eV per atom and volumes by 1.9% on average. Its competing phases and elements may have used one too. Put on one zero, their energies agreed within 0.13 meV per atom in nine of ten, but about one magnetic run in fifty ended in another state."}, "notes": ["The hull is built from a list of measured and predicted phases of these elements, in the same method. Most of those were relaxed by a learned potential and then loosely by DFT, which in a few left the potential's cell as it was.", "The formation energy leaves out zero-point energy, which matters with so much hydrogen.", "A label such as H1 counts that element's sites, in the structure's order.", "The formation energy is relative to bcc K, hcp Mg, H₂ molecules, black P (measured enthalpies usually start from red P or else from white P, which lies higher) and O₂ molecules.", "Our list of phases has no other structure of this formula, so none was compared.", "The gap in r²SCAN+rVV10 is typically 20 to 30% too narrow, by our tests."], "structure": {"cell": {"a": 6.814, "b": 6.1, "c": 11.001}, "sites": [["K", "2a", 0, 0.1338, 0.0066], ["Mg", "2a", 0, 0.1191, 0.3537], ["H", "2a", 0, 0.6682, 0.3883], ["H", "2a", 0, 0.7698, 0.5212], ["H", "4b", 0.1181, 0.5018, 0.2352], ["H", "4b", 0.204, 0.2864, 0.5458], ["H", "4b", 0.1757, 0.6782, 0.9251], ["H", "4b", 0.1783, 0.8824, 0.7085], ["H", "4b", 0.2497, 0.1297, 0.7192], ["P", "2a", 0, 0.5002, 0.7277], ["O", "2a", 0, 0.4365, 0.275], ["O", "2a", 0, 0.5179, 0.8669], ["O", "2a", 0, 0.7316, 0.6693], ["O", "2a", 0, 0.8065, 0.4331], ["O", "4b", 0.186, 0.3791, 0.6841], ["O", "4b", 0.206, 0.0241, 0.2286], ["O", "4b", 0.2288, 0.2206, 0.4646]], "relaxed_in": "r²SCAN+rVV10", "before_relaxation": {"source": "a measured one from the Crystallography Open Database", "space_group": "Pmn2_1", "cell": {"a": 6.873, "b": 6.16, "c": 11.087}, "sites": [["K", "2a", 0, 0.1319, 0], ["Mg", "2a", 0, 0.117, 0.3513], ["H", "2a", 0, 0.697, 0.416], ["H", "2a", 0, 0.783, 0.497], ["H", "4b", 0.118, 0.487, 0.245], ["H", "4b", 0.185, 0.272, 0.538], ["H", "4b", 0.198, 0.698, 0.912], ["H", "4b", 0.199, 0.907, 0.727], ["H", "4b", 0.246, 0.092, 0.734], ["P", "2a", 0, 0.5069, 0.7256], ["O", "2a", 0, 0.4144, 0.2596], ["O", "2a", 0, 0.5186, 0.8637], ["O", "2a", 0, 0.7386, 0.6715], ["O", "2a", 0, 0.8124, 0.4369], ["O", "4b", 0.1827, 0.388, 0.6819], ["O", "4b", 0.2088, 0.0105, 0.2344], ["O", "4b", 0.2223, 0.2263, 0.4618]]}}, "values": {"formation_energy_eV_per_atom": -1.556, "energy_above_hull_meV_per_atom": 0, "cohesive_energy_eV_per_atom": 4.07, "band_gap_eV": 5.35, "gap_is_direct": false, "least_direct_gap_eV": 5.39, "density_g_per_cm3": 1.94, "volume_Å3_per_atom": 9.15, "magnetic_order": "none", "dimensions_of_bonding": 2, "is_polar": true, "nearest_neighbours_Å": {"H–O": 0.98, "P–O": 1.54, "Mg–O": 2.05, "K–O": 2.8}, "neighbours": {"K": "8 O (5 at 2.80 to 2.90 and 3 at 3.48 to 3.52 Å) [2 more O at 3.78 Å]", "Mg": "6 O at 2.05 to 2.12 Å [MgO₆ octahedron, angles 86 to 97°]", "H1": "1 O at 0.98 Å, facing 1 O at 1.88 Å (O–H···O 169°)", "H2, H3, H4, H5, H6 and H7": "1 O at 0.99 to 1.00 Å, facing 1 O at 1.58 to 1.67 Å (O–H···O 172 to 177°)", "P": "4 O (3 at 1.54 and 1 at 1.55 Å)", "O1": "2 H at 1.00 Å (107° apart), 1 Mg at 2.12 Å and 1 K at 3.48 Å", "O2": "1 P at 1.54 Å and 1 K at 2.80 Å", "O3 and O5": "1 P at 1.54 to 1.55 Å", "O4": "2 H at 0.98 and 1.00 Å (107° apart), 1 Mg at 2.10 Å and 2 K at 3.52 Å", "O6 and O7": "2 H at 0.99 to 1.00 Å (105 to 106° apart), 1 Mg at 2.05 to 2.07 Å and 1 K at 2.88 to 2.90 Å"}, "shortest_distances_of_other_pairs_Å": {"K–P": 3.8, "K–Mg": 3.82}, "lowest_mixture_of_other_formulas": [{"formula": "Mg3(PO4)2·8H2O", "space_group": "C2/m", "share_of_atoms": 0.493, "formation_energy_eV_per_atom": -1.732, "structure_is_from": "the Materials Project"}, {"formula": "K3PO4·7H2O", "space_group": "P2_1", "share_of_atoms": 0.387, "formation_energy_eV_per_atom": -1.471}, {"formula": "H2O", "space_group": "R-3", "share_of_atoms": 0.12, "formation_energy_eV_per_atom": -1.067, "structure_is_from": "the Materials Project"}], "energy_above_that_mixture_meV_per_atom": -5}, "measured": ["Measured at an unlisted temperature: a = 6.873 Å, b = 6.160 Å and c = 11.087 Å (Mathew and Schroeder, Acta Crystallographica, Section B, 1979; COD 9011199). The relaxed volume is 2.6% smaller. In the measured cell, the relaxed fractional coordinates put every atom but H within 0.21 Å of its measured place, and every H within 0.38 Å. A measured place of H is often rough, above all where it was found with X-rays, which hardly see H and put it too near the atom that it is bonded to.", "Measured: formation enthalpy -3717 kJ/mol for KMgPH12O10 (at 298 K).", "Measured: formation enthalpy -3724.3 kJ/mol for KMgPO4(H2O)6 (298 K).", "Measured: volume 9.47 Å³/atom (diffraction)."], "notes_on_the_results": {"notes": ["DFT reaches this structure both by itself and after a learned potential has taken the relaxation's first steps. No distortion of lower symmetry was looked for, except any that an order of spins or orbitals brings, so the crystal may be unstable against one.", "The strongest bonds, judged by their lengths, form layers, and the shortest contact between those is H–O at 1.58 Å. Between atoms other than H it is O–O at 2.58 Å.", "The relaxed crystal is itself among the listed phases, one from the Materials Project, and the Materials Project or the COD lists a sample in its space group.", "No moments survive from a start with parallel spins.", "The band gap is indirect, from a point near k = (0.26, 0.5, 0.02) to Γ. The least direct gap lies at Γ. Here k is in the reciprocal axes of the conventional cell."]}, "run_times": {"relaxation_and_ground_state": ["The learned potential PET-MAD, first guess at the structure, which DFT may not use (50 atoms): 19 s on 4 vCPUs (Intel Xeon).", "r²SCAN+rVV10 single point, 2 runs (50 atoms, 24 k-points, spin-polarised): 18 to 19 s each on 16 vCPUs (AMD EPYC).", "r²SCAN+rVV10 relaxation, 4 runs (50 atoms): from 13 s (18 k-points, 5 steps) to 31 s (24 k-points, 9 steps) on 16 vCPUs (AMD EPYC), summing to 86 s.", "r²SCAN+rVV10 single point with band energies, 2 runs (50 atoms, 24 k-points): 15 s (bands at 14 k-points) and 33 s (bands at 58 k-points) on 16 vCPUs (AMD EPYC).", "Together these used 47 vCPU-minutes."]}}